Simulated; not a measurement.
{"material": "amorphous Sb₅₀S₅₀", "nominal_atomic_percent": {"S": 50.0, "Sb": 50.0}, "how_its_cells_were_made": "A learned potential (a NEP) cooled 6 melts of about 100 atoms (starting temperature 1200 K) at 0.7 K/ps, under 0.3 GPa, and another, PET-MAD, annealed them. VASP, in r²SCAN+rVV10 without spin, then relaxed each glass's atoms and volume at 0 K. The melts were cooled under a load, which was chosen to bring six trial glasses near their measured densities. So fast a quench leaves more disorder than a real glass has, and the composition may really crystallise or unmix.", "cell": "Number 2 of 6. One cell's values scatter about the glass's.", "atoms_in_the_cell": {"S": 50, "Sb": 50}, "structure": {"method": "A learned potential's quench, last relaxed in r²SCAN+rVV10 by our DFT code.", "cubic_cell_side_angstrom": 14.171, "positions_angstrom": {"S": [[3.26, 13.15, 8.44], [11.7, 5.36, 7.79], [6.82, 3.56, 2.22], [9.32, 10.43, 11.54], [3.29, 10.39, 10.62], [0.74, 5.93, 2.58], [1.36, 4.95, 10.34], [12.3, 1.16, 13.05], [9.54, 5.89, 3.58], [5.81, 7.65, 10.81], [2.89, 6.92, 13.24], [13.64, 10.15, 11.1], [13.82, 13.91, 4.42], [10.9, 8.85, 5.95], [8.8, 11.54, 4.33], [2.79, 7.56, 8.55], [13.6, 6.42, 12.7], [6.45, 5.22, 5.35], [6.04, 12.21, 6.02], [0.13, 7.59, 6.53], [8.17, 4.26, 7.96], [9.15, 7.73, 9.09], [4.27, 0.76, 2.24], [5.81, 1.53, 7.27], [10.37, 12.78, 0.63], [11.0, 2.18, 4.77], [9.4, 3.51, 13.52], [12.91, 8.72, 3.32], [3.68, 7.03, 5.34], [5.73, 9.84, 8.11], [3.0, 12.12, 3.96], [7.27, 8.45, 5.76], [3.44, 2.08, 10.54], [8.27, 13.31, 8.74], [0.15, 3.11, 0.65], [13.2, 2.41, 9.57], [5.94, 5.12, 13.38], [7.48, 2.03, 10.78], [0.25, 11.14, 1.83], [3.82, 3.31, 4.79], [5.92, 11.43, 1.85], [11.93, 13.08, 10.12], [4.4, 4.46, 8.06], [6.33, 7.63, 2.41], [7.51, 0.41, 0.65], [11.77, 9.54, 13.97], [1.84, 1.99, 7.4], [14.16, 3.38, 4.61], [11.06, 13.24, 6.66], [8.93, 7.41, 13.37]], "Sb": [[9.97, 10.47, 1.22], [13.11, 0.47, 2.13], [9.09, 0.58, 6.87], [2.23, 2.22, 3.23], [1.44, 13.16, 11.92], [7.83, 10.67, 6.8], [7.47, 13.63, 4.62], [11.26, 12.27, 4.41], [2.11, 4.41, 1.26], [2.75, 8.41, 2.51], [4.93, 5.78, 3.53], [4.95, 6.99, 7.49], [10.14, 4.71, 11.48], [7.77, 10.32, 13.48], [3.75, 4.5, 10.52], [10.31, 0.18, 2.64], [2.4, 13.07, 1.78], [5.75, 10.1, 10.51], [1.19, 9.32, 0.29], [12.86, 12.28, 12.25], [12.58, 3.25, 2.69], [11.03, 9.27, 8.36], [1.27, 7.26, 11.34], [6.21, 0.37, 9.4], [2.71, 10.03, 8.25], [0.81, 10.05, 3.99], [4.12, 11.34, 0.18], [7.44, 4.46, 10.31], [5.37, 1.48, 0.09], [12.44, 7.02, 5.07], [3.63, 0.49, 6.53], [8.43, 8.13, 3.6], [13.01, 1.52, 5.96], [9.38, 6.25, 7.18], [7.64, 13.16, 12.82], [13.09, 7.16, 8.64], [10.75, 2.53, 9.57], [8.14, 3.88, 4.21], [5.37, 7.51, 13.22], [10.66, 8.4, 12.02], [4.72, 10.26, 3.62], [14.1, 10.79, 8.78], [1.93, 1.8, 12.54], [13.54, 3.08, 11.92], [4.77, 13.42, 12.51], [0.84, 13.55, 9.15], [8.07, 5.24, 0.56], [10.51, 0.45, 11.5], [2.34, 4.24, 6.57], [13.33, 7.29, 0.94]]}}, "density": {"method": "The volume that VASP's r²SCAN+rVV10 gave after the learned potential's quench.", "known_error": "It was about 4% under the measured density in 32 chalcogenide glasses and films.", "g_per_cm3": 4.49}, "thermal_conductivity": {"method": "Calculated by the harmonic theory of Allen and Feldman, in r²SCAN+rVV10 without spin, by our plane-wave PAW DFT code. That relaxed the cell's atoms again at its volume, to 0.003 eV/Å, and found its force constants by perturbation theory, at 300 eV and Γ. They were interpolated to 4×4×4 wavevectors, with the long-ranged forces of the Born charges. A mode's diffusivity sums its couplings to the others by the heat flux, and we gave that sum's delta function a Gaussian's standard deviation of 0.45 meV, which is four spacings of the lower half of the modes. The modes have Bose–Einstein statistics, and the structure is frozen at every temperature. Anharmonicity, the long free paths of sound waves, any electrons' heat and a film's interfaces are left out.", "known_error": "It usually reads low, and it failed its check on changes. For about 35 chalcogenide glasses and films at room temperature, it gave a median of about 0.75 of the measured value, and 0.6 to 1.15 for eight in ten. Most bulk selenides read about 0.7, as did Ge₂Sb₂Te₅, the best-measured film, while one laboratory's films and two Te-rich glasses mostly read high. It followed the changes among bulk Ge–Ga–Se glasses, but among like tellurides it did worse than assuming none. Other temperatures are unchecked, and many such glasses soften or crystallise below 600 K.", "cautions": ["Some of these results are doubtful; see the notes after them."], "at_300_k_w_per_m_k": 0.173, "along_x_y_and_z_at_300_k_w_per_m_k": [0.178, 0.174, 0.166], "by_temperature_w_per_m_k": {"100 K": 0.143, "150 K": 0.158, "200 K": 0.166, "250 K": 0.17, "300 K": 0.173, "400 K": 0.175, "500 K": 0.177, "600 K": 0.177}, "notes_on_the_results": {"cautions": ["In this cell, some interpolated modes away from Γ are imaginary, and are left out."]}}, "dielectric_response": {"method": "Perturbation theory in r²SCAN+rVV10 by our DFT code, on one shifted k-point, with the ions' part from the harmonic modes at Γ. One soft mode can dominate that part in a cell.", "known_error": "These weren't checked against measurements, and defect levels in a quenched cell's gap can inflate them. In 99 chalcogenide cells the electronic constant was a median 6% above that of a method in VASP, and the static one 9%. In this cell, the program warned that the k-points may be too few for this response.", "electronic_dielectric_constant": 10.3, "static_dielectric_constant": 25.7, "mean_born_charges_e": {"S": -2.22, "Sb": 2.22}}, "run_times": ["r²SCAN+rVV10 relaxation, perturbation theory with a field and Allen–Feldman sums in our DFT code (100 atoms): 902 s on 16 vCPUs (AMD EPYC)."]}